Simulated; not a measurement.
{"formula": "RaTl2Po2", "space_group": "R-3m", "property": "refractive index and optical absorption", "method": {"name": "r²SCAN with spin–orbit coupling, by independent particles, with the shift that would give HSE06's gap without the coupling, and without excitons, local fields or phonons", "program": "dft", "known_error": "In our tests it missed 15 measured gaps of compounds of Tl, Pb or Bi by 0.4 eV on average, mostly too low, and eight refractive indices were 4% too high."}, "notes": ["Each transition is smeared by 0.1 eV, which limits how well an onset is placed.", "The remaining notes are on the crystal's structure and ground state.", "Nearly all the compounds of Po and Ra from which the hull is built are copies of like elements' compounds, so a missing competing phase is likelier than usual.", "Without spin–orbit coupling, the gap in r²SCAN+rVV10 of a compound of Pb, Bi or Po can be far wider than the real one, as it is in PbTe and Bi₂Te₃.", "With spin–orbit coupling a gap in r²SCAN+rVV10 is usually too narrow, so it needn't be nearer the real one than the gap without."], "values": {"refractive_index_at_long_wavelengths": 3.58, "electronic_permittivity": 12.8, "refractive_index_at_589_nm": 3.98, "refractive_index_at_589_nm_by_polarisation": {"across c": 3.99, "along c": 4.05}, "birefringence_at_long_wavelengths": 0.514, "birefringence_at_589_nm": 0.065, "abbe_number": null, "onset_of_direct_absorption_at_1_per_μm_eV": 1.17, "onset_above_band_gap_eV": 0.11, "onset_of_direct_absorption_at_10_per_μm_eV": 1.51, "direct_absorption_at_589_nm_per_μm": 36, "efficiency_of_an_ideal_solar_cell_0.5_μm_thick_by_direct_absorption_percent": 29.4}, "structure": {"cell": {"a": 5.021, "c": 28.35}, "sites": [["Ra", "3a", 0, 0, 0], ["Tl", "6c", 0, 0, 0.1981], ["Po", "6c", 0, 0, 0.4108]], "relaxed_in": "r²SCAN+rVV10", "starting_structure": "a guess, made by putting other elements into another crystal's structure, with its cell estimated from like compounds, by learned potentials and a fit to DFT's volumes"}, "ground_state": {"method": "r²SCAN+rVV10", "program": "dft", "energy_above_hull_meV_per_atom": 12, "magnetic_order": "none"}, "notes_on_the_results": {"notes": ["Every transition is moved up by 0.13 eV, which without the coupling would make the least direct gap 1.99 eV, as in HSE06. The coupling narrows r²SCAN's least direct gap by 0.88 eV, to 0.98 eV, which the shift makes 1.11 eV. It narrows r²SCAN's band gap by 0.62 eV, and the same change turns the 1.68 eV in HSE06 into 1.05 eV.", "Some polarisation reaches 1 per μm at 1.15 eV, and at 1.25 eV all of them do, a spread of 0.10 eV. By axis, it is first reached at 1.15 eV across c and 1.25 eV along c.", "Up to 8 eV, the mean ε₂, smoothed by 0.1 eV, has peaks of 15 at 1.8 eV and 18 at 2.8 eV.", "Light of 589 nm lies above the direct gap, so the index there is the real part of a complex one, which we haven't tested and which can change fast with the wavelength. The mean index doesn't rise from 656 nm to 486, where it is 4.02 and 3.71, so it has no Abbe number.", "Sunlight (AM1.5G) offers 45.5 mA/cm² above the band gap of 1.05 eV, of which a film 500 nm thick on a mirror, with no reflection at its front, absorbs 42.0 by direct transitions. With only the radiative loss of a perfect absorber with that gap, a film's efficiency would be 29.4%.", "Without the coupling, by the same functional and shift, absorption would reach 1 per μm at 2.00 eV, which is 0.32 eV above its band gap of 1.68 eV; the spread between polarisations would be 0.08 eV; at 589 nm the absorption would be 3.1 per μm and the index 4.31; a film's efficiency would be 18.0%."]}, "run_times": {"this_property": ["r²SCAN single point, 2 runs (5 atoms): 7 s (49 k-points) and 20 s (242 k-points) on 4 vCPUs (Intel Xeon).", "r²SCAN single point with band energies, 3 runs (5 atoms, 49 k-points): from 10 s (bands at 22 k-points) to 13 s (bands at 30 k-points) on 4 vCPUs (Intel Xeon), summing to 36 s.", "HSE06 single point with band energies (5 atoms, 81 k-points, bands at 5 k-points): 45 s on 16 vCPUs (Intel Xeon).", "r²SCAN+SOC single point with band energies (5 atoms, 49 k-points, with a search for the band edges over many further k-points): 1.8 min on 16 vCPUs (Intel Xeon).", "r²SCAN+SOC single point with independent-particle optics (5 atoms, 256 k-points, 6,912-point k-mesh for the optics, 80 empty bands): 24 min on 32 vCPUs (Intel Xeon).", "r²SCAN single point with independent-particle optics (5 atoms, 256 k-points, 6,912-point k-mesh for the optics, 40 empty bands): 2.9 min on 16 vCPUs (Intel Xeon).", "r²SCAN single point with independent-particle optics (5 atoms, 100 k-points, 40 empty bands, k·p interpolation between the k-points): 4.0 min on 4 vCPUs (AMD EPYC).", "Together these used 14 vCPU-hours."]}}